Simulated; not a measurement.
{"formula": "La3ReO8", "space_group": "Cmcm", "property": "Seebeck coefficient against doping and temperature", "of": {"carriers": "holes"}, "method": {"name": "Boltzmann equation at a constant relaxation time, on r²SCAN's bands with spin–orbit coupling", "program": "The DFT code and BoltzTraP2 26.3.1", "known_error": "In our only tests with gaps over 1 eV in r²SCAN, on three oxides and TiCoSb, whose gaps reach 2.2 eV, it fell short of all 14 measured coefficients, typically by a third."}, "notes": ["BoltzTraP2 interpolated the bands from 155 k-points that symmetry leaves distinct, and misses further points near the edges by about 1 meV.", "Each mass is that of one parabolic band with as many holes and the same conductivity or Seebeck coefficient.", "The values without an axis are for grains of all orientations side by side.", "While one sign of carrier conducts, the coefficient depends on how the relaxation time changes with energy, and not on its length. The second set of values has scattering in proportion to the density of states, which in doped crystals missed measurements by more, nearly always falling short, and sometimes had the wrong sign.", "Doping only moves the Fermi level in the static crystal's bands, which is crude at 10²¹ per cm³. Phonon drag and polarons are left out, and whether the crystal can be so doped or so heated isn't calculated.", "The remaining notes are on the crystal's structure and ground state.", "The gap in r²SCAN is typically 20 to 30% too narrow, by our tests."], "caution": "Some of these results are doubtful; see the notes after them.", "values": {"net_doping_per_cm3": [1e+18, 1e+19, 1e+20, 1e+21], "seebeck_coefficient_microvolt_per_K": {"300 K": [746, 548, 350, 158], "600 K": [806, 608, 410, 212], "900 K": [834, 636, 437, 238]}, "seebeck_coefficient_with_scattering_by_density_of_states_microvolt_per_K": {"300 K": [713, 515, 317, 124], "600 K": [772, 574, 375, 177], "900 K": [806, 607, 409, 210]}, "seebeck_coefficient_by_axis_microvolt_per_K": {"a": {"300 K": [739, 541, 343, 152], "600 K": [804, 606, 408, 211], "900 K": [834, 636, 438, 239]}, "b": {"300 K": [769, 571, 373, 178], "600 K": [823, 625, 426, 226], "900 K": [843, 645, 446, 246]}, "c": {"300 K": [733, 534, 336, 143], "600 K": [790, 592, 393, 195], "900 K": [822, 624, 426, 227]}}, "conductivity_over_relaxation_time_1e18_per_ohm_m_s": {"300 K": [0.0062, 0.062, 0.62, 6.0], "600 K": [0.005, 0.05, 0.5, 4.7], "900 K": [0.0038, 0.038, 0.38, 3.6]}, "conductivity_over_relaxation_time_by_axis_1e18_per_ohm_m_s": {"a": {"300 K": [0.0055, 0.055, 0.55, 5.2], "600 K": [0.0043, 0.043, 0.43, 4.0], "900 K": [0.0033, 0.033, 0.33, 3.1]}, "b": {"300 K": [0.0058, 0.058, 0.59, 6.2], "600 K": [0.0056, 0.056, 0.56, 5.5], "900 K": [0.0045, 0.045, 0.45, 4.3]}, "c": {"300 K": [0.0072, 0.071, 0.71, 6.5], "600 K": [0.0051, 0.051, 0.5, 4.6], "900 K": [0.0036, 0.036, 0.36, 3.3]}}, "fermi_level_below_the_valence_band_top_eV": {"300 K": [-0.17, -0.11, -0.05, 0.03], "600 K": [-0.38, -0.26, -0.14, -0.01], "900 K": [-0.62, -0.44, -0.26, -0.08]}, "conductivity_mass_in_electron_masses": {"300 K": [4.6, 4.6, 4.6, 4.7], "600 K": [5.6, 5.6, 5.7, 6.0], "900 K": [7.4, 7.4, 7.4, 7.8]}, "seebeck_mass_in_electron_masses": {"300 K": [7.1, 7.1, 7.0, 6.6], "600 K": [5.6, 5.6, 5.6, 5.3], "900 K": [4.7, 4.7, 4.6, 4.4]}, "highest_power_factor_over_relaxation_time_1e10_W_per_m_K2_s": {"300 K": 15, "600 K": 21, "900 K": 20}, "doping_at_that_power_factor_per_cm3": {"300 K": 9e+20, "600 K": 1e+21, "900 K": 1e+21}, "seebeck_coefficient_at_that_power_factor_microvolt_per_K": {"300 K": 164, "600 K": 212, "900 K": 238}, "gap_of_these_bands_eV": 2.21}, "structure": {"cell": {"a": 8.69, "b": 12.465, "c": 6.23}, "sites": [["La", "4c", 0, 0.1027, 0.25], ["La", "8g", 0.2238, 0.3847, 0.25], ["Re", "4c", 0, 0.6803, 0.25], ["O", "4c", 0, 0.5345, 0.25], ["O", "4c", 0, 0.8365, 0.25], ["O", "8e", 0.1641, 0, 0], ["O", "8f", 0, 0.3042, 0.0472], ["O", "8g", 0.217, 0.6877, 0.25]], "relaxed_in": "r²SCAN", "starting_structure": "a calculated one from the Materials Project"}, "ground_state": {"method": "r²SCAN", "program": "dft", "energy_above_hull_meV_per_atom": 17, "magnetic_order": "none"}, "notes_on_the_results": {"notes": ["The bands have a gap of 2.21 eV, against a gap of 2.29 eV without spin–orbit coupling. r²SCAN puts empty f bands too low and filled ones too high, so these results would be unreliable if the narrow f bands of La lay near a band edge, which this calculation doesn't tell.", "Within 0.3 eV of their top, the valence bands have maxima at Γ (one valley), at Γ (one valley, 0.02 eV lower), at Γ (one valley, 0.06 eV lower), at Γ (one valley, 0.26 eV lower) and further off at other points. Valleys with a barrier of under 15 meV between them count as one.", "The highest power factor is sought among the dopings of 10¹⁷ to 10²¹ per cm³ that give the coefficient the carriers' own sign, and leave the Fermi level within 0.5 eV of the gap. At 600 and 900 K it is still rising at one of those limits.", "The remaining notes are on the crystal's structure and ground state.", "The crystal's relaxation began in space group P2_1/m with 24 atoms in the primitive cell, and ended within 0.03 Å of the higher symmetry of space group Cmcm.", "The crystal lies 17 meV per atom above another structure of this formula, one built by analogy with a form of Pr₃ReO₈, in space group P2_1/c."]}, "run_times": {"this_property": ["r²SCAN+SOC single point with band energies, 2 runs (24 atoms, 30 k-points): 43 s (bands at 39 k-points) and 3.0 min (bands at 152 k-points) on 16 vCPUs (Intel Xeon).", "BoltzTraP2, band interpolation and Boltzmann transport (24 atoms, 24 bands, 155 irreducible k-points): 5 s on 4 vCPUs (Intel Xeon).", "BoltzTraP2, band interpolation and search for valleys (24 atoms, 24 bands, 155 irreducible k-points): 2 s on 4 vCPUs (Intel Xeon).", "Together these used 60 vCPU-minutes."]}}